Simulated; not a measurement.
{"material": "amorphous SiO₂/largely crystalline HfO₂ with an oxide layer of 75% Nb and 25% Ac", "family": "dipole layers between amorphous silica and largely crystalline hafnia", "design": {"dopant": "Ac", "codopant": "Nb", "share": 75}, "added_cations_1e14_per_cm2": {"Ac": 1.81, "Nb": 5.44}, "method": "Learned potentials made this structure. NEP89 quenched the two films, and PET-MAD relaxed them, and then, with every mass set to 25 u, melted the middle of the stack at 5000 K, held it at 3200 K for 4.5 ps, cooled it to 1400 K in 9 ps and then to 100 K, and relaxed it. r²SCAN at 500 eV (PAW, Γ point, dipole correction) then relaxed it for up to 12 steps, towards 0.12 eV/Å. Atoms tagged 0 stayed where the potentials put them, and those tagged 2 moved as one body. The undoped stacks' and crystalline oxides' values were calculated beforehand in the DFT code, with the same PAW files. A threshold shift is the vacuum step of a blank, which is the same stack with a layer of HfO₂, less this stack's.", "check_against_measurements": "This method missed its check: for six elements, differences between mean shifts were 0.32 V off, where 0.25 was allowed and predicting no change gives 0.44. That supports a large change's direction, and not its size. The other quantities are unchecked. No measured shift was compared for Ac. No measured shift was compared for Nb.", "limits": "There is no silicon channel, gate metal or fixed charge, and the layer was put at the interface by hand. The potentials have no explicit long-range electrostatics. PET-MAD's energies favour large dipoles more than r²SCAN's do, so it probably exaggerates differences between layers. The slab's free faces can set its gap. The melt's height is fixed by an assumed volume for each oxide, which the added thickness mostly repeats.", "note": "This is one small glass. Its step scatters from glass to glass by 0.6 to 1.2 V, depending on the layer, so only the mean of many is a prediction. A state's shares are as the DFT code divides it among the atoms, and another division would give other shares.", "zero_of_the_shifts": "The blank only adds HfO₂ to HfO₂, which should shift nothing, yet its vacuum step lies 0.26 ± 0.05 V from that of the stack with no layer, for an unknown cause. So the zero of these shifts is unsure by about that much, and those from the blank were mostly more negative than the measured ones. This layer's mean shift is negative from the blank and positive from the stack with no layer, so the calculation doesn't show which way it moves a threshold.", "threshold_shift_of_all_cells_V": {"mean": -0.181, "standard_error": 0.074, "cells": 128, "mean_from_the_stack_with_no_layer": 0.084}, "r2SCAN": {"vacuum_step_hafnia_less_silica_eV": -1.815, "slab_gap_eV": 3.33, "highest_filled_state_shares": {"O": 0.94, "Si": 0.0, "Hf": 0.06, "Nb": 0.0, "Ac": 0.0}, "lowest_empty_state_shares": {"O": 0.31, "Si": 0.01, "Hf": 0.04, "Nb": 0.63, "Ac": 0.0}, "threshold_shift_V": 0.799, "largest_force_left_eV_per_angstrom": 1.42, "dopants": {"Ac": {"effective_coordination_number": 4.63, "oxygen_bond_angstrom": 2.422, "share_of_its_oxygens_on_Si": 0.8, "share_of_its_oxygens_on_Hf": 0.1}, "Nb": {"effective_coordination_number": 4.52, "oxygen_bond_angstrom": 1.905, "share_of_its_oxygens_on_Si": 0.31, "share_of_its_oxygens_on_Hf": 0.62}}, "Si_O_Si_bridges": 41, "oxygens_on_one_Si": 14, "O_O_bonds": 0}, "structure_from_the_learned_potentials": {"cell_angstrom": [10.5, 10.5, 30.0], "elements": "O Si O O O Si Si Si Si O O Si O O O O Si O O O O O O Si O Si O O O O O Si O O O O Si O O Si O O Si O Si Si O O O Si Si Si Si O Si Si O Si O O O Si Si O O O O O O O O O O Hf O O O Hf Hf Hf O O O Hf O O O O Hf Hf Hf Hf O Hf Hf O O O O O Hf Hf O O O Hf Hf Hf O O O O O O O Hf O O O O O O O Hf O O Hf Hf Hf O O Hf O O O O Hf O O O O O O Hf Nb O O Ac O O O O O Ac O Nb Nb O O O Nb O O Nb O O Nb O O O", "tags": "10011101111111000001100011010111011110101011100001010001110100000111000122221112212121111111212211222121222122221112111221121212211122112211221211111111111111111111111111", "positions_angstrom": [[3.276, 0.021, 9.83], [4.524, 10.298, 5.894], [1.972, 4.996, 6.44], [2.056, 3.509, 12.306], [1.615, 9.63, 12.871], [2.016, 2.374, 15.568], [3.104, 3.962, 7.01], [0.47, 9.608, 11.684], [5.584, 8.932, 11.34], [0.493, 0.688, 11.124], [9.536, 9.366, 12.356], [9.663, 1.596, 10.647], [4.47, 3.108, 10.332], [8.162, 4.408, 11.256], [4.598, 0.019, 7.532], [3.506, 0.895, 5.231], [0.924, 6.164, 6.905], [7.426, 4.479, 6.287], [9.435, 8.549, 8.604], [7.443, 0.183, 13.389], [5.127, 10.301, 12.208], [1.912, 10.171, 6.836], [0.801, 6.593, 8.474], [9.848, 1.529, 6.238], [10.152, 3.107, 10.166], [8.1, 9.244, 13.015], [3.828, 8.836, 5.67], [6.53, 3.225, 12.951], [4.62, 3.964, 6.343], [0.014, 9.817, 14.982], [2.474, 6.111, 11.397], [10.374, 7.451, 9.488], [3.237, 8.404, 8.188], [1.692, 1.795, 17.057], [7.079, 8.594, 11.899], [2.483, 9.288, 15.541], [2.529, 4.967, 12.588], [7.57, 10.186, 7.487], [4.241, 5.178, 12.65], [2.565, 8.672, 6.714], [8.629, 1.894, 11.839], [9.697, 3.078, 6.645], [8.012, 3.284, 12.42], [4.587, 7.766, 11.846], [4.112, 6.302, 11.416], [2.15, 1.126, 6.114], [9.974, 0.565, 7.551], [9.91, 5.659, 6.521], [6.497, 2.114, 6.874], [4.702, 4.353, 9.373], [7.138, 0.727, 6.304], [5.864, 0.096, 13.665], [8.919, 4.444, 6.993], [8.658, 4.427, 8.611], [4.135, 9.626, 8.817], [9.254, 4.565, 10.084], [5.437, 9.119, 9.744], [1.538, 10.058, 14.481], [6.092, 4.233, 8.489], [0.059, 7.129, 14.585], [2.488, 2.455, 7.01], [8.942, 10.105, 8.369], [6.124, 3.7, 6.946], [1.508, 7.546, 6.231], [8.492, 1.073, 5.459], [9.72, 6.152, 10.282], [8.843, 0.496, 9.743], [0.64, 8.456, 10.554], [3.309, 4.565, 8.475], [6.03, 0.002, 5.358], [0.724, 1.404, 5.381], [4.898, 5.795, 10.132], [3.512, 2.766, 22.951], [5.263, 3.882, 23.233], [0.016, 5.293, 22.751], [5.256, 5.253, 24.701], [4.864, 9.166, 21.02], [6.848, 10.291, 20.554], [8.259, 4.897, 17.749], [7.015, 1.3, 24.342], [7.013, 0.043, 22.76], [7.329, 1.326, 19.283], [1.762, 0.003, 24.714], [6.852, 5.472, 20.595], [7.01, 8.017, 22.943], [6.975, 9.141, 19.004], [6.001, 6.52, 14.828], [2.021, 9.13, 21.199], [3.433, 0.293, 20.623], [5.634, 2.656, 19.53], [10.003, 6.156, 20.939], [1.385, 6.132, 18.573], [3.501, 5.293, 22.751], [8.735, 1.054, 17.732], [8.766, 3.881, 23.235], [8.759, 5.256, 24.702], [1.404, 3.956, 19.023], [7.065, 4.01, 19.108], [8.768, 0.004, 24.712], [5.263, 0.004, 24.715], [5.26, 9.134, 23.242], [3.455, 7.361, 20.796], [3.51, 0.042, 22.758], [5.594, 9.361, 14.673], [0.015, 2.766, 22.953], [3.506, 6.544, 24.336], [1.763, 3.884, 23.239], [0.263, 10.059, 20.457], [0.014, 0.044, 22.754], [0.009, 8.018, 22.946], [5.266, 2.446, 24.762], [1.755, 7.697, 24.766], [8.804, 9.806, 21.023], [8.802, 4.549, 21.154], [5.306, 1.123, 20.81], [3.514, 1.297, 24.342], [9.016, 3.672, 13.661], [3.53, 2.105, 19.329], [1.857, 1.156, 14.461], [1.766, 2.446, 24.769], [5.261, 7.694, 24.764], [5.117, 6.484, 20.664], [9.845, 5.126, 16.282], [7.008, 6.547, 24.331], [10.384, 0.976, 19.026], [7.006, 5.292, 22.747], [3.193, 9.0, 17.408], [8.761, 9.134, 23.238], [0.015, 1.295, 24.342], [10.455, 8.177, 19.695], [9.283, 1.492, 15.718], [8.501, 7.97, 18.863], [7.017, 2.767, 22.948], [8.756, 7.696, 24.763], [4.989, 8.056, 16.946], [9.849, 5.813, 18.889], [1.759, 9.134, 23.239], [3.508, 8.017, 22.952], [2.966, 7.469, 18.79], [2.43, 10.123, 18.91], [1.76, 5.254, 24.713], [8.764, 2.447, 24.769], [8.3, 7.127, 20.849], [0.009, 6.548, 24.336], [5.288, 1.318, 16.388], [7.236, 6.362, 18.728], [1.667, 6.2, 20.629], [3.22, 1.599, 11.487], [2.277, 5.485, 16.859], [5.394, 2.816, 17.424], [3.516, 2.891, 15.502], [7.544, 4.11, 15.949], [5.477, 3.897, 21.08], [5.369, 4.223, 14.664], [5.207, 1.376, 14.377], [0.995, 5.723, 15.528], [9.302, 3.282, 15.483], [4.363, 0.121, 17.354], [8.124, 7.405, 16.706], [0.872, 3.526, 15.262], [6.386, 7.961, 15.756], [8.164, 8.466, 14.456], [6.969, 0.68, 16.607], [9.757, 8.332, 15.857], [0.629, 7.389, 16.972], [9.314, 9.51, 17.431], [1.65, 2.165, 18.944], [1.619, 1.284, 20.793], [2.143, 5.556, 14.035], [9.17, 3.041, 17.651]]}, "structure_after_r2SCAN": {"cell_angstrom": [10.5, 10.5, 30.0], "elements": "O Si O O O Si Si Si Si O O Si O O O O Si O O O O O O Si O Si O O O O O Si O O O O Si O O Si O O Si O Si Si O O O Si Si Si Si O Si Si O Si O O O Si Si O O O O O O O O O O Hf O O O Hf Hf Hf O O O Hf O O O O Hf Hf Hf Hf O Hf Hf O O O O O Hf Hf O O O Hf Hf Hf O O O O O O O Hf O O O O O O O Hf O O Hf Hf Hf O O Hf O O O O Hf O O O O O O Hf Nb O O Ac O O O O O Ac O Nb Nb O O O Nb O O Nb O O Nb O O O", "tags": "10011101111111000001100011010111011110101011100001010001110100000111000122221112212121111111212211222121222122221112111221121212211122112211221211111111111111111111111111", "positions_angstrom": [[3.199, -0.016, 9.787], [4.524, 10.298, 5.894], [1.972, 4.996, 6.44], [1.771, 3.495, 12.136], [1.305, 9.428, 13.01], [1.557, 2.257, 15.585], [3.104, 3.962, 7.01], [0.22, 9.516, 11.79], [5.36, 8.922, 11.353], [0.331, 0.599, 11.256], [9.256, 9.302, 12.432], [9.558, 1.543, 10.711], [4.434, 3.115, 10.329], [8.131, 4.369, 11.307], [4.598, 0.019, 7.532], [3.506, 0.895, 5.231], [0.924, 6.164, 6.905], [7.426, 4.479, 6.287], [9.435, 8.549, 8.604], [7.17, 0.168, 13.467], [4.918, 10.301, 12.184], [1.912, 10.171, 6.836], [0.801, 6.593, 8.474], [9.848, 1.529, 6.238], [10.05, 3.028, 10.183], [7.807, 9.217, 13.08], [3.828, 8.836, 5.67], [6.258, 3.111, 12.72], [4.62, 3.964, 6.343], [-0.354, 9.683, 15.115], [2.214, 6.091, 11.198], [10.327, 7.408, 9.495], [3.237, 8.404, 8.188], [1.112, 1.827, 17.106], [6.807, 8.526, 11.988], [2.044, 8.905, 15.6], [2.186, 4.973, 12.424], [7.57, 10.186, 7.487], [3.874, 5.235, 12.616], [2.565, 8.672, 6.714], [8.51, 1.845, 11.891], [9.697, 3.078, 6.645], [7.803, 3.213, 12.414], [4.26, 7.806, 11.772], [3.846, 6.319, 11.332], [2.15, 1.126, 6.114], [9.974, 0.565, 7.551], [9.91, 5.659, 6.521], [6.497, 2.114, 6.874], [4.692, 4.351, 9.379], [7.138, 0.727, 6.304], [5.569, 0.115, 13.672], [8.919, 4.444, 6.993], [8.658, 4.427, 8.611], [4.135, 9.626, 8.817], [9.2, 4.509, 10.108], [5.396, 9.103, 9.753], [1.188, 9.835, 14.605], [6.092, 4.233, 8.489], [-0.517, 6.91, 14.773], [2.488, 2.455, 7.01], [8.942, 10.105, 8.369], [6.124, 3.7, 6.946], [1.508, 7.546, 6.231], [8.492, 1.073, 5.459], [9.688, 6.093, 10.276], [8.784, 0.466, 9.749], [0.47, 8.402, 10.642], [3.309, 4.565, 8.475], [6.03, 0.002, 5.358], [0.724, 1.404, 5.381], [4.803, 5.793, 10.169], [2.704, 2.921, 23.072], [4.454, 4.038, 23.354], [-0.793, 5.448, 22.872], [4.447, 5.408, 24.823], [4.182, 9.291, 21.246], [6.057, 10.352, 20.687], [7.611, 4.95, 17.829], [6.207, 1.455, 24.463], [6.204, 0.198, 22.881], [6.608, 1.375, 19.408], [0.953, 0.158, 24.835], [6.066, 5.566, 20.669], [6.201, 8.172, 23.064], [6.241, 9.226, 19.116], [5.537, 6.484, 14.72], [1.188, 9.252, 21.291], [2.738, 0.37, 20.729], [4.969, 2.736, 19.601], [9.226, 6.299, 21.02], [0.687, 6.068, 18.561], [2.692, 5.448, 22.872], [7.956, 1.04, 17.81], [7.957, 4.036, 23.356], [7.95, 5.411, 24.824], [0.662, 4.003, 19.058], [6.388, 4.078, 19.184], [7.959, 0.159, 24.833], [4.454, 0.159, 24.836], [4.451, 9.289, 23.364], [2.683, 7.542, 20.766], [2.701, 0.197, 22.88], [5.242, 9.344, 14.623], [-0.794, 2.921, 23.074], [2.697, 6.7, 24.457], [0.954, 4.039, 23.36], [-0.604, 10.151, 20.624], [-0.794, 0.199, 22.876], [-0.8, 8.173, 23.067], [4.458, 2.601, 24.883], [0.946, 7.852, 24.887], [7.977, 9.935, 21.226], [8.016, 4.675, 21.28], [4.561, 1.249, 20.904], [2.705, 1.452, 24.463], [8.555, 3.59, 13.829], [2.73, 2.158, 19.405], [1.524, 0.932, 14.633], [0.957, 2.601, 24.89], [4.452, 7.849, 24.885], [4.334, 6.633, 20.793], [9.529, 4.919, 16.55], [6.199, 6.702, 24.452], [9.672, 0.859, 18.995], [6.197, 5.447, 22.868], [2.914, 8.728, 17.405], [7.952, 9.289, 23.36], [-0.794, 1.45, 24.464], [9.565, 8.342, 19.805], [8.731, 1.43, 15.88], [7.698, 7.999, 18.872], [6.208, 2.922, 23.07], [7.947, 7.851, 24.884], [4.694, 8.002, 16.94], [9.124, 5.879, 19.003], [0.95, 9.289, 23.36], [2.7, 8.172, 23.073], [2.374, 7.229, 18.759], [2.571, 9.767, 19.097], [0.951, 5.409, 24.834], [7.955, 2.602, 24.89], [7.49, 7.214, 20.894], [-0.8, 6.703, 24.457], [4.561, 1.383, 16.368], [6.462, 6.391, 18.756], [0.868, 6.357, 20.629], [3.082, 1.597, 11.408], [1.722, 5.619, 16.766], [4.635, 2.762, 17.578], [3.054, 2.839, 15.488], [7.042, 4.165, 15.979], [4.72, 4.013, 21.15], [5.067, 4.1, 14.45], [4.861, 1.407, 14.314], [0.528, 5.488, 15.395], [8.804, 3.225, 15.67], [3.522, 0.09, 16.91], [7.612, 7.166, 16.741], [0.411, 3.376, 15.151], [6.024, 7.889, 15.623], [7.763, 8.395, 14.508], [6.246, 0.737, 16.672], [9.28, 8.287, 16.035], [-0.053, 7.517, 17.258], [8.422, 9.464, 17.366], [0.912, 2.216, 18.967], [0.842, 1.272, 20.739], [1.615, 5.505, 13.845], [8.421, 3.004, 17.744]]}, "run_times": ["melt and quench of 2 cells with the learned potential PET-MAD, 64 runs (170 atoms): 3,037 to 6,193 s each on 4 vCPUs (AMD EPYC, Intel Xeon).", "r²SCAN relaxation, 128 runs (170 atoms): 350 to 2,711 s each on 16 vCPUs (AMD EPYC, Intel Xeon).", "HSE06 single point, 4 runs (170 atoms): 1,071 to 3,193 s each on 16 vCPUs (AMD EPYC, Intel Xeon)."]}